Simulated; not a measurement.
{"film": "amorphous In–Ga–Zn oxide (In:Ga:Zn = 5:1:3)", "defect": "one Cl in place of an O", "method": "Plane-wave PAW DFT in our DFT code, at the one k-point (¼, ¼, ¼) and at the film's own fixed lattice. r²SCAN found the structures, with the middle of a smooth cutoff at 330 eV in the searches and then at 540 eV. HSE06, DD-PBE0 and HISS are single points at those structures, at 510 eV. DD-PBE0 has 1/ε∞ = 0.255 of exact exchange, by the film's calculated ε∞, and HISS is a double range-separated hybrid. An even number of electrons was relaxed without spin, and then tested for a lower magnetic state in r²SCAN, but not in the hybrids. \"HSE06, relaxed\" is no single point, but has each structure converged again in HSE06. At each charge DFT relaxed starting structures about the site. Where a first round of those gave a form of the wanted sort, with an even number of electrons, a learned potential proposed more. The lowest form of that sort was taken, which needn't be the lowest in the cell. Where hops were searched, it then settled, step by step, into any lower minimum that it reaches with its charge kept, either over less than 0.2 eV or, if that minimum is no hop away, by a way no higher than its lowest hop. The film wasn't annealed about it. At +1 it's the ion Cl⁻ at the chosen O's site, or within 2.5 Å of it. At −1, r²SCAN searched for a form that traps two further electrons on metals, of which one lies within 4.2 Å of that site or of the ion. Where there is none, or the level (+1/−1) lies over the conduction edge, it's a shallow donor as far as this search shows, and any such trap is at most metastable. Its starts had the ion at or beside its site, so that form and level are for an ion that has had no time to diffuse away. Parting into a neutral vacancy and a distant ion is often lower, and is estimated apart, where both were calculated. That adds the vacancy's formation energy to that of the added ion that is its cell's lowest in r²SCAN, with no interaction or barrier. Charge 0 wasn't searched, since all three traps of one electron that we tested gave it to the band in a larger cell. A formation energy has the Fermi level at the same method's conduction edge, counts Cl from ½Cl₂ and O from ½O₂ at rest, and has Kumagai and Oba's correction for a charge's images. A level (q/q′) is the Fermi level at which those charges' lowest forms tie. Unless they say otherwise, levels are counted from the same method's conduction edge in the perfect cell, with its atoms at rest, so a positive one is in the band. The valence edge is that cell's highest filled level, and a level under it means that the holes would rather be in the band. Two charges' forms may lie at different places, and what is calculated from both then includes the energy of that move. A site that has no such form, as one that traps nothing, has no value. Two sites that lead to one form count once. Each quantity is over the sites that have it in all the methods shown, if there are at least four, and a method that lacks over a fifth of its sites isn't shown. Any groups are by the metals about the defect's anion, or for a level or a filling about the O that was taken out.", "film's_making": "The film is modelled by 6 cubic, periodic and stoichiometric cells of 168 atoms, with no surface and no hydrogen of their own. A learned potential cooled each from a melt, at 10 K/ps from 1,900 to 700 K, at no pressure. 2 more of this film's cells were dropped for beginning to crystallise. r²SCAN relaxed the cells to zero pressure, though a cube keeps a shear stress of about 1 GPa, and aged them: it put a vacancy (neutral, and +2) or a proton at each O, or a hydride beside each metal atom, relaxed, undid that and relaxed again, and kept any form that was over 0.04 eV lower with no O–O or metal–metal bond. A wider search can still find lower ones. A sputtered or ALD film isn't made so, and its structure may differ.", "known_errors": {"levels": "At 30 sites of ten such defects in three compositions, r²SCAN's search was repeated with up to twice the starts and other random shakes. Of their 55 forms, 51 kept their energy within 0.05 eV. The other four differed by 0.3 to 0.5 eV (20 to 35% of r²SCAN's mean gap), two each way, so a search can miss a lower form. The two that fell were among the five traps beside F or Cl, so the level (+1/−1) may well be too high, there by 0.15 eV. In cells four times as large, relaxed again in r²SCAN at the lower cutoff and with no new search, 55 formation energies moved by 0.13 eV, and 39 levels by 0.12 (root mean squares; both about 9% of that gap). Those of charged added O, of two holes and of two trapped electrons moved by up to 0.5. At the same structures, 16 r²SCAN levels differed in VASP by 0.04 eV, and 47 formation energies by 0.08 (root mean squares; 3 and 6% of that gap). At 15 sites this defect's formation energy at +1 was higher there, by 0.13 eV (9%) on average, for a reason that we haven't traced. From each method's conduction edge, 27 two-electron levels of added O, and of N, F or Cl in an O's place, lay on average 0.60 eV higher in r²SCAN than in the RPA with G₀W₀'s edge, and 0.42 higher in HSE06 (20 and 14% of G₀W₀'s gap). DD-PBE0's and HISS's differed from the RPA's by 2 and 4% of it (root mean squares)."}, "lab_check": {"levels": "No energy or level of this defect in an amorphous film was compared with a measurement, so those and their trends with composition are unchecked. In crystals, the enthalpies of making ZnCl₂, GaCl₃ and InCl₃ from their metals' oxides and Cl₂, with O₂ given off, were compared with measured ones, at 298 K and with r²SCAN's harmonic modes. HSE06's were 0.06 eV off for each Cl (a root mean square; 25% of these small enthalpies), within our bar of 0.2 eV, r²SCAN's 28%, DD-PBE0's 24% and HISS's 9%. HSE06's changes between metals were off by 12% of the measured changes, within our bar of 50%. None has dispersion, which would lower these open crystals, so errors may cancel there. HSE06's gap of amorphous InGaZnO₄ is 21% under measured ones, and DD-PBE0's and HISS's are 8 to 9% over."}, "density_g/cm³": 6.31, "sites": "6 in 6 cells, each an O that was chosen at random, apart from its cell's others", "of_which_had_their_hops_searched,_and_so_could_settle_lower": 6, "mean_gap_eV": {"r²SCAN": 1.08, "HSE06": 2.14, "DD-PBE0": 2.88, "HISS": 3.05, "HSE06, relaxed": 2.19}, "sites_with_a_form_from_r²SCAN's_search,_by_charge": {"+1": 6, "−1": 3}, "sites_with_no_trap_for_further_electrons_at_the_defect_in_r²SCAN,_which_alone_searched_them": 3, "sites_with_both_even_charges,_by_the_stablest_at_the_conduction_edge": {"r²SCAN": {"+1": 3}, "HSE06": {"+1": 3}, "DD-PBE0": {"+1": 3}, "HISS": {"+1": 3}, "HSE06, relaxed": {"+1": 2}}, "the formation energy at charge +1, in eV": {"sites": 6, "mean": {"r²SCAN": 1.07, "HSE06": 1.31, "DD-PBE0": 1.62, "HISS": 1.71, "HSE06, relaxed": 1.35}, "standard_deviation": {"r²SCAN": 0.82, "HSE06": 0.86, "DD-PBE0": 0.87, "HISS": 0.95, "HSE06, relaxed": 0.87}, "least": {"r²SCAN": 0.11, "HSE06": 0.32, "DD-PBE0": 0.63, "HISS": 0.64, "HSE06, relaxed": 0.37}, "most": {"r²SCAN": 2.4, "HSE06": 2.67, "DD-PBE0": 2.99, "HISS": 3.21, "HSE06, relaxed": 2.72}, "note": "At 3 of the 6 sites r²SCAN found no trap for further electrons at the defect."}, "the Fermi level at which the ion at charge +1 would take two electrons and part into a neutral vacancy and a distant ion, from the conduction edge, in eV": {"sites": 4, "mean": {"r²SCAN": 0.76, "HSE06": 0.58, "DD-PBE0": 0.26, "HISS": 0.28}, "standard_deviation": {"r²SCAN": 0.37, "HSE06": 0.39, "DD-PBE0": 0.39, "HISS": 0.47}, "least": {"r²SCAN": 0.3, "HSE06": 0.08, "DD-PBE0": -0.24, "HISS": -0.33}, "most": {"r²SCAN": 1.15, "HSE06": 0.95, "DD-PBE0": 0.63, "HISS": 0.7}, "note": "Those that have it needn't be typical. At 1 of the 4 the vacancy is shallow in r²SCAN."}, "the energy of filling the same site's vacancy from ½Cl₂, from charge 0 to +1, with electrons at the conduction edge, in eV": {"sites": 4, "mean": {"r²SCAN": -2.02, "HSE06": -1.52, "DD-PBE0": -1.24, "HISS": -1.52, "HSE06, relaxed": -1.48}, "standard_deviation": {"r²SCAN": 0.66, "HSE06": 0.67, "DD-PBE0": 0.67, "HISS": 0.73, "HSE06, relaxed": 0.69}, "least": {"r²SCAN": -2.58, "HSE06": -2.09, "DD-PBE0": -1.8, "HISS": -2.2, "HSE06, relaxed": -2.06}, "most": {"r²SCAN": -1.19, "HSE06": -0.68, "DD-PBE0": -0.4, "HISS": -0.63, "HSE06, relaxed": -0.63}, "note": "Those that have it needn't be typical."}, "the energy of filling the same site's vacancy from ½Cl₂, from charge +2 to +1, with electrons at the conduction edge, in eV": {"sites": 4, "mean": {"r²SCAN": -1.06, "HSE06": -1.03, "DD-PBE0": -1.39, "HISS": -1.79, "HSE06, relaxed": -1.06}, "standard_deviation": {"r²SCAN": 0.95, "HSE06": 1.04, "DD-PBE0": 1.05, "HISS": 1.2, "HSE06, relaxed": 1.02}, "least": {"r²SCAN": -2.07, "HSE06": -2.13, "DD-PBE0": -2.49, "HISS": -3.03, "HSE06, relaxed": -2.14}, "most": {"r²SCAN": 0.1, "HSE06": 0.2, "DD-PBE0": -0.15, "HISS": -0.39, "HSE06, relaxed": 0.16}, "note": "Those that have it needn't be typical."}}